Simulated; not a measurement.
{"formula": "Rb2Fe4O7", "space_group": "P-31m", "property": "electric field gradients and quadrupole couplings", "method": {"name": "r²SCAN+U (U = 2.5 eV on Fe)", "program": "dft", "known_error": "In our tests on 74 crystals, none a known magnet or with a U, 83 quadrupole couplings lay typically 10% from the measured ones, but small ones can be far off, and in four salts with nearly degenerate d orbitals Fe's Mössbauer splittings were mostly 1.6 to 3 times too large."}, "notes": ["The gradients are for atoms at rest. Vzz is the tensor's principal value of largest size. A coupling is the size of eQVzz/h, for the isotope's tabulated quadrupole moment Q (Stone, IAEA, INDC(NDS)-0833, 2021). A site's number counts its element's sites in the structure's order.", "The gradients are those of the magnetic state, whose order, uneven filling of the orbitals or slight distortion can give a site a gradient or an asymmetry that the structure's symmetry forbids. Where it makes a site's atoms differ, the largest is given. An NQR line leaves out the hyperfine field of that order, which would split it.", "The remaining notes are on the crystal's structure and ground state.", "In our tests on oxides, the gap in r²SCAN with a U missed measured ones by 0.5 eV on average, and was about as often too wide as too narrow.", "r²SCAN+U can choose the wrong magnetic order, or give one to a crystal that really has none."], "values": {"sites": {"Rb": {"Vzz_1e21_V_per_m2": -8.35, "asymmetry": 0.0, "Vzz_axis": "along c", "isotope": "87Rb", "quadrupole_coupling_size_MHz": 27.0, "highest_NQR_line_MHz": 13.5}, "Fe1": {"Vzz_1e21_V_per_m2": 1.36, "asymmetry": 0.0}, "Fe2": {"Vzz_1e21_V_per_m2": 2.6, "asymmetry": 0.0}, "O1": {"Vzz_1e21_V_per_m2": 5.56, "asymmetry": 0.0, "isotope": "17O", "quadrupole_coupling_size_MHz": 3.44, "highest_NQR_line_MHz": 1.03}, "O2": {"Vzz_1e21_V_per_m2": -3.95, "asymmetry": 0.74, "isotope": "17O", "quadrupole_coupling_size_MHz": 2.45, "highest_NQR_line_MHz": 0.676}}}, "structure": {"cell": {"a": 5.256, "c": 6.977}, "sites": [["Rb", "2c", "1/3", "2/3", 0], ["Fe", "2d", "1/3", "2/3", 0.5], ["Fe", "2e", 0, 0, 0.2704], ["O", "1a", 0, 0, 0], ["O", "6k", 0.347, 0, 0.3404]], "relaxed_in": "r²SCAN+U (U = 2.5 eV on Fe)", "starting_structure": "a calculated one from the Materials Project"}, "ground_state": {"method": "r²SCAN+U", "program": "dft", "energy_above_hull_meV_per_atom": 21, "magnetic_order": "antiferromagnetic"}, "run_times": {"this_property": ["r²SCAN+U single point with electric field gradients (26 atoms, 147 k-points, spin-polarised): 58 s on 16 vCPUs (Intel Xeon)."]}}